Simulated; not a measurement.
{"formula": "Hf2ZrRh3", "space_group": "P-3m1", "property": "relaxed structure and formation energy", "method": {"name": "r²SCAN", "program": "dft", "known_error": "On alloys and other crystals with few anions or none in our tests, it missed measured formation enthalpies by 0.05 eV per atom and volumes by 1.5% on average. Its competing phases and elements may have used any of our builds. Put on one zero, their energies agreed within 0.13 meV per atom in nine of ten, but about one magnetic run in fifty ended in another state."}, "notes": ["A learned potential took the relaxation's first steps, and DFT finished it. No distortion of lower symmetry was looked for, except any that an order of spins or orbitals brings, so the crystal may be unstable against one.", "The values with spin–orbit coupling rest on a further run, with no atom moved. All the others leave it out.", "The hull is built from a list of measured and predicted phases of these elements, in the same method. Most of those were relaxed by a learned potential and then loosely by DFT, which in a few left the potential's cell as it was.", "In our tests the cohesive energies of 22 transition metals missed by 0.4 eV per atom on average, and a compound carries its elements' errors in proportion.", "The states at the Fermi level are averaged over about 0.1 eV.", "A label such as Rh1 counts that element's sites, in the structure's order.", "The formation energy is relative to hcp Hf, ω-Zr (lower in r²SCAN than its usual form) and fcc Rh.", "Our list of phases has no other structure of this formula, so none was compared."], "values": {"formation_energy_eV_per_atom": -0.855, "energy_above_hull_meV_per_atom": 79, "cohesive_energy_eV_per_atom": 6.64, "band_gap_eV": 0.0, "states_at_fermi_level_per_eV_per_atom": 0.76, "unenhanced_sommerfeld_coefficient_mJ_per_K2_per_mol_of_atoms": 1.79, "density_g_per_cm3": 11.99, "volume_Å3_per_atom": 17.47, "magnetic_order": "none", "formation_energy_with_spin_orbit_eV_per_atom": -0.86, "band_gap_with_spin_orbit_eV": 0.0, "states_at_fermi_level_with_spin_orbit_per_eV_per_atom": 0.76, "dimensions_of_bonding": 3, "is_polar": false, "nearest_neighbours_Å": {"Hf–Rh": 2.71, "Zr–Rh": 2.9}, "neighbours": {"Hf": "8 Rh at 2.71 to 3.10 Å, 3 Zr at 3.25 Å and 3 Hf at 3.31 Å", "Zr": "8 Rh at 2.90 Å and 6 Hf at 3.25 Å", "Rh1": "6 Hf at 2.82 Å, 2 Zr at 2.90 Å and 6 Rh at 3.14 Å", "Rh2": "5 Hf (1 at 2.71, 3 at 2.73 and 1 at 3.10 Å), 3 Zr at 2.90 Å and 3 Rh at 3.14 Å"}, "lowest_mixture_of_other_formulas": [{"formula": "HfZrRh2", "space_group": "Cmcm", "share_of_atoms": 0.667, "formation_energy_eV_per_atom": -0.929, "structure_is_from": "OQMD"}, {"formula": "HfRh", "space_group": "Cmcm", "share_of_atoms": 0.333, "formation_energy_eV_per_atom": -0.946, "structure_is_by_analogy": true}], "energy_above_that_mixture_meV_per_atom": 79}, "structure": {"cell": {"a": 4.565, "c": 5.809}, "sites": [["Hf", "2d", "1/3", "2/3", 0.3275], ["Zr", "1a", 0, 0, 0], ["Rh", "1b", 0, 0, 0.5], ["Rh", "2d", "1/3", "2/3", 0.7934]], "relaxed_in": "r²SCAN", "before_relaxation": {"source": "a calculated one from the Alexandria database", "space_group": "P-3m1", "cell": {"a": 4.602, "c": 5.79}, "sites": [["Hf", "2d", "1/3", "2/3", 0.3277], ["Zr", "1a", 0, 0, 0], ["Rh", "1b", 0, 0, 0.5], ["Rh", "2d", "1/3", "2/3", 0.8009]]}}, "notes_on_the_results": {"notes": ["No lower state came from starting with parallel or opposed spins."]}, "run_times": {"relaxation_and_ground_state": ["The learned potential PET-MAD, first guess at the structure, which DFT may not use (6 atoms): 10 s on 4 vCPUs (AMD EPYC).", "r²SCAN single point, 18 runs: from 13 s (6 atoms, 100 k-points, spin-polarised) to 44 s (12 atoms, 192 k-points, spin-polarised, light settings) on 4 vCPUs (Intel Xeon), summing to 6.5 min.", "r²SCAN single point (12 atoms, 192 k-points, spin-polarised, light settings): 14 s on 16 vCPUs (AMD EPYC).", "r²SCAN relaxation (6 atoms, 448 k-points, 5 steps): 23 s on 4 vCPUs (Intel Xeon).", "r²SCAN single point with band energies (6 atoms, 525 k-points, bands at 231 k-points): 33 s on 4 vCPUs (Intel Xeon).", "r²SCAN single point with density of states (6 atoms, 240 k-points, 1,920-point k-mesh for the density of states): 15 s on 4 vCPUs (Intel Xeon).", "r²SCAN+SOC single point with density of states (6 atoms, 240 k-points, 1,920-point k-mesh for the density of states): 16 s on 16 vCPUs (Intel Xeon).", "Together these used 40 vCPU-minutes."]}}